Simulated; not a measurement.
{"formula": "K2Cr2NpS6", "space_group": "C2/m", "property": "magnetic ground state among collinear orders", "method": {"name": "r²SCAN", "program": "dft", "known_error": "On compounds of Ce, Yb and the actinides in our tests, it told rightly whether a magnet has a net moment or is an antiferromagnet in 29 of 41, and gave moments to 30 of 43 that have no magnetic order."}, "notes": ["The moments are spins alone, and a site's is that within a sphere whose radius is about 0.4 of its atom's shortest bond.", "A label such as S1 counts that element's sites, in the structure's order.", "A partly filled 5f shell has several states in r²SCAN, and a calculation can end in one that is up to 0.1 eV per atom above the lowest, with another gap and another ranking of the magnetic orders.", "The moments on neptunium are the spins alone, without the orbital moment, which opposes the spin and is usually as large or larger. The real moments on neptunium, and their order, may be quite different, or they may vanish.", "r²SCAN puts the filled 5f levels of neptunium too high and the empty ones too low, so the real gap may be much wider than r²SCAN's."], "caution": "Some of these results are doubtful; see the notes after them.", "structure": {"cell": {"a": 6.317, "b": 11.107, "c": 7.748, "beta": 105.16}, "sites": [["K", "4g", 0, 0.1619, 0], ["Cr", "4h", 0, 0.3333, 0.5], ["Np", "2c", 0, 0, 0.5], ["S", "4i", 0.3037, 0, 0.3147], ["S", "8j", 0.2375, 0.1809, 0.6828]], "relaxed_in": "r²SCAN", "starting_structure": "a calculated one from the Alexandria database"}, "values": {"magnetic_order": "ferromagnetic", "kind_of_order_is_decided_in_this_method": false, "net_moment_μB_per_formula_unit": 9.0, "magnetisation_T": 0.4, "site_moments_μB": {"Cr": 2.8, "Np": 3.04, "S1": -0.09, "S2": -0.09}, "list_of_orders": [{"order": "spins opposed in half of the Cr–Cr pairs at 3.66 Å, half of the Cr–Np pairs at 3.66 Å and none of the Cr–Cr pairs at 7.75 Å", "energy_meV_per_magnetic_atom": -26}, {"order": "spins opposed in half of the Cr–Cr pairs at 3.66 Å, half of the Cr–Np pairs at 3.66 Å and all of the Cr–Cr pairs at 7.75 Å", "energy_meV_per_magnetic_atom": -26}, {"order": "spins opposed in all of the Cr–Cr pairs at 3.66 Å, none of the Cr–Np pairs at 3.66 Å and all of the Cr–Cr pairs at 7.75 Å", "energy_meV_per_magnetic_atom": -25}, {"order": "Cr opposed to Np (spins opposed in none of the Cr–Cr pairs at 3.66 Å, all of the Cr–Np pairs at 3.66 Å and none of the Cr–Cr pairs at 7.75 Å)", "energy_meV_per_magnetic_atom": -10.9}, {"order": "parallel spins", "energy_meV_per_magnetic_atom": 0}]}, "ground_state": {"method": "r²SCAN", "program": "dft", "energy_above_hull_meV_per_atom": 2}, "notes_on_the_results": {"notes": ["By their coarse meshes of k-points, the list's energies can be several meV off.", "The magnetic order is undecided, since the runs disagree on how the lowest states rank. One of them has a net moment of 3.0 μB per formula unit, and the values are for another.", "This is the lowest state found from 15 collinear starts. The list's distances and energies, per Cr or Np atom, are from rougher runs with fewer k-points, on the structure relaxed from parallel spins. With the two compared states relaxed and with the full k-points, the best other state lies 31 meV per Cr or Np atom higher. The list leaves out further states, from −25 up.", "The rougher runs and the final ones disagree by far more than their k-points explain, so they probably reached different fillings of the orbitals. So the differences from parallel spins in the list aren't couplings of the spins, and the order is in doubt.", "Its bands and formation energy have no values with spin–orbit coupling, since the further runs for that didn't find the crystal's gap again, even without the coupling.", "The sizes of their spin moments in μB with the coupling, and in brackets without it, are: Cr 2.81 (2.80), Np 2.88 (3.03), net 8.88 (9.00) per formula unit."]}}